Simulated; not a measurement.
{"formula": "MgIr4ZnGa2", "space_group": "P4/mmm", "property": "surface energy and work function", "of": {"face": "(1 0 0)", "terminations": ["MgIr2Ga, with Ir2ZnGa at 2.14 Å beneath it as cut", "Ir2ZnGa, with MgIr2Ga at 2.14 Å beneath it as cut"]}, "method": {"name": "r²SCAN on a slab", "program": "dft", "known_error": "In our r²SCAN tests, work functions were 0.2 eV too low on average and up to 0.7 (37 faces of 16 crystals), and five elements' mean surface energies within 21% of measurement; compounds' are untested."}, "notes": ["The surface stress is rough: in our test on one face of a metal, it went from 0.8 to 1.9 N/m with the mesh and the thickness.", "The cut breaks 15.5 Ir–Ga (2.60 to 2.64 Å), 15.5 Ir–Ir (3.02 Å), 7.7 Ir–Zn (2.60 Å), 7.7 Mg–Ga (3.02 Å), 7.7 Mg–Ir (2.64 Å) and 7.7 Zn–Ga (3.02 Å) bonds per nm², for the two new faces together.", "The slab's two sides differ, so its energy and stress are their means, and any pair of numbers is in the order of the terminations.", "The slab is bare and stoichiometric. A learned potential (PET-OMat) chose its cut and starting positions, from which r²SCAN relaxed it, with its middle held. A reconstruction may have been missed, and no other thickness was tried.", "The values leave out spin–orbit coupling."], "values": {"mean_surface_energy_J_per_m2": 2.04, "work_function_eV": [4.67, 4.97], "mean_tensile_surface_stress_averaged_over_directions_N_per_m": 3.7, "outer_atoms_move_out_from_slab_middle_A": [{"Mg": 0.34, "Ir": -0.14, "Ga": 0.09}, {"Ir": -0.08, "Zn": 0.15, "Ga": 0.01}]}, "structure": {"cell": {"a": 4.275, "c": 6.05}, "sites": [["Mg", "1a", 0, 0, 0], ["Ir", "4i", 0, 0.5, 0.2553], ["Zn", "1d", 0.5, 0.5, 0.5], ["Ga", "1b", 0, 0, 0.5], ["Ga", "1c", 0.5, 0.5, 0]], "relaxed_in": "r²SCAN", "starting_structure": "a calculated one from the Open Quantum Materials Database", "slab": {"atoms": 24, "thickness_A": 12.8, "surface_cell": {"a": 4.28, "b": 6.05, "gamma": 90.0}}}, "ground_state": {"method": "r²SCAN", "program": "dft", "energy_above_hull_meV_per_atom": 0, "magnetic_order": "none"}, "run_times": {"this_property": ["The learned potential PET-OMat, first guess at the structure, which DFT may not use (8 atoms): 8 s on 4 vCPUs (Intel Xeon).", "The learned potential PET-OMat, screening and relaxations of candidate slabs, 4 runs (at most 112 atoms): from 22 s (1 face) to 3.1 min (13 faces) on 16 vCPUs, summing to 4.9 min.", "r²SCAN relaxation in a fixed cell, 6 runs (cell with vacuum): from 17 s (24 atoms, 81 k-points, 4 steps) to 95 s (48 atoms, 25 k-points, 5 steps) on 16 vCPUs, summing to 5.7 min.", "r²SCAN single point, 8 runs: from 16 s (16 atoms, 891 k-points) to 2.8 min (48 atoms, 56 k-points, cell with vacuum) on 16 vCPUs (Intel Xeon), summing to 9.9 min.", "r²SCAN single point, 3 runs (8 atoms): from 30 s (1,859 k-points) to 92 s (1,976 k-points) on 4 vCPUs (Intel Xeon), summing to 2.9 min.", "Together these used 5.6 vCPU-hours.", "These runs were for 6 cuts of its faces together."]}}